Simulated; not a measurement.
{"formula": "Cs2Sn(NH2)6", "space_group": "P-3", "property": "doping limits", "method": {"name": "r²SCAN+rVV10 supercells of the charged native defects, at one k-point, corrected for their size, and set against HSE06's band edges", "program": "VASP 6.6.1, with our DFT code for the band edges and the permittivity, and pydefect 0.10.1 for the correction", "known_error": "Where two crystals' limits differed by 0.75 eV or more, the one with the lower value had reached the higher measured carrier density in 26 of 26 p-type pairs, mostly against three oxides, and 36 of 47 n-type ones, and in wide gaps the limits can be too hopeful by 0.7 eV or more."}, "notes": ["A limit is the Fermi level at which the first of these native defects costs nothing, and says nothing of whether a dopant dissolves or is shallow.", "The remaining notes are on the crystal's structure and ground state.", "The gap in r²SCAN+rVV10 is typically 20 to 30% too narrow, by our tests."], "caution": "Some of these results are doubtful; see the notes after them.", "values": {"host_band_gap_eV": 4.25, "p_type_limit_above_valence_band_eV": 1.89, "n_type_limit_below_conduction_band_eV": null, "growth_for_these_limits": "the one that needs the least gas", "are_only_lower_bounds": true}, "structure": {"cell": {"a": 6.869, "c": 5.554}, "sites": [["Cs", "2d", "1/3", "2/3", 0.2402], ["Sn", "1a", 0, 0, 0], ["N", "6g", 0.1071, 0.3028, 0.7824], ["H", "6g", 0.0682, 0.2584, 0.6064], ["H", "6g", 0.1269, 0.7226, 0.7853]], "relaxed_in": "r²SCAN+rVV10", "starting_structure": "a calculated one from the Materials Project"}, "ground_state": {"method": "r²SCAN+rVV10", "program": "our DFT code", "energy_above_hull_meV_per_atom": 0, "magnetic_order": "none"}, "notes_on_the_results": {"notes": ["The limits are from vacancies of Cs, Sn, N and H; the vacancy of a whole NH₂ ion; interstitial Cs, Sn, N and H; the antisites N on Cs, N on H, N on Sn, Cs on N, H on N, Sn on N, Sn on Cs and H on Sn. Net charges are in brackets, with any spin. With its electrons paired, each is taken at its usual charges, or, if it has none, at growing charges of both signs, up to one that is too great for it, and beyond 4 only as far as its ions' full charges lead. Unpaired electrons are tried where one of those states has a level for them. A listed state needn't be the defect's stable one anywhere in the gap, and at a high charge may include carriers that the host traps beside it. No molecular ion was calculated as an interstitial. The supercell has 126 atoms, and its images lie 11.9 Å apart. There, at one mean-value k-point, away from Γ, VASP relaxed 100 defect structures with PBEsol, and then, with r²SCAN+rVV10, each defect's best at each charge that it held. A relaxation stops, often at its first step in the second functional, once it is predicted to gain under 4 meV more in the first or 8 meV in the second, and that gain is counted. One that runs out of steps may have up to 50 meV left. The size correction (after Kumagai and Oba) uses a static permittivity of 5.7 to 6.5 by axis.", "Aligned by the mean electrostatic potential, HSE06's valence-band top lies 0.59 eV below r²SCAN+rVV10's, and its conduction-band bottom 0.28 eV above r²SCAN+rVV10's, whose gap is 3.38 eV with the supercell's settings. These values leave out spin–orbit coupling, which narrows the ground state's gap by 0.03 eV. The chemical potentials are bounded by the crystal's competing phases, calculated in our DFT code with r²SCAN+rVV10 at 0 K, and by H₂ and N₂ at 1000 K and 1 bar, with free energies from CODATA and the NIST-JANAF tables. Any lower form of its own formula is ignored.", "p-type limit: 1.89 eV, counted from the valence-band top into the gap. With the Fermi level there, interstitial H (+) costs nothing. This is with chemical potentials, counted from the elements at 0 K, of −0.87 eV for Cs, −0.09 eV for Sn, −0.37 eV for N and −0.36 eV for H, in equilibrium with solid Cs₄Sn₂₃ from the Materials Project, solid NH₃ from the Materials Project and solid Cs(NH₃)NH₂ from the Materials Project. By these energies the crystal can't form from H₂ and N₂ at 1000 K and 1 bar (−0.71 eV for H and −1.03 eV for N), so the growth that needs the least of those gases is taken, whether or not it is the best. For p-type doping it is usually the worst.", "In that growth, with the Fermi level at the valence-band top, the formation energies, in the order in which the donors would pin it, are −1.89 eV for interstitial H (+), −1.76 eV for the NH₂ vacancy (+), −1.18 eV for the N vacancy (+), −1.57 eV for Cs on N (2+), −0.65 eV for Sn on Cs (+), 0.04 eV for Sn on N (2+, spin 1/2), 0.75 eV for interstitial N (+) and 0.91 eV for Sn on N (+). For a lower form of interstitial N (+), interstitial N (3+), interstitial Cs (+), interstitial Sn (4+), interstitial Sn (2+), N on Cs (2+), N on H (2+), N on Sn (+), N on Sn (2+), Cs on N (+), H on N (2+), Sn on N (3+), Sn on N (5+) and Sn on Cs (3+) there is only a rough estimate from PBEsol, by which each would pin the Fermi level later. Interstitial H (+) has 1 N at 1.02 Å.", "n-type limit: not settled, since the atoms didn't settle around H on Sn (3−), which might pin first. The structures that did settle put it at 0.14 eV or more, counted from the conduction-band bottom into the gap. With the Fermi level at that value, the Cs vacancy (−) costs nothing. This is in the same growth.", "In that growth, with the Fermi level at the conduction-band bottom, the formation energies, in the order in which the acceptors would pin it, are −0.14 eV for the Cs vacancy (−), −0.05 eV for the H vacancy (−), 0.86 eV for interstitial H (−), 3.46 eV for interstitial N (3−), 2.63 eV for N on H (2−), 1.49 eV for interstitial N (−), 1.79 eV for N on H (−, spin 1/2) and 1.95 eV for Sn on N (−). Where a defect costs more at a greater charge, by these energies it never takes that charge with the Fermi level in the gap. For the N vacancy (3−), the N vacancy (−), the Sn vacancy (4−), a lower form of interstitial N (3−), N on Cs (2−), a lower form of N on H (2−), N on H (4−), N on Sn (−), N on Sn (3−), N on Sn (5−), N on Sn (7−), Cs on N (2−), Cs on N (4−) and Sn on N (3−) there is only a rough estimate from PBEsol, by which each would pin the Fermi level later. Around the Cs vacancy (−), its 15 nearest H (at first 2.95 to 3.45 Å away) move by up to 0.1 Å outwards and 0.4 Å inwards, and its 6 nearest N (at first 3.14 to 3.35 Å away) move about 0.05 Å outwards.", "HSE06 often falls short in a gap this wide. DD-RSH-CAM, a hybrid whose exact exchange follows the crystal's screening in r²SCAN, puts the band edges 6.0 eV apart, by our DFT code and without spin–orbit coupling. With its edges in place of HSE06's, the same defects would give a p-type limit of 3.02 eV. In our tests on four oxides and nitrides, published n-type limits lay within about 0.2 eV of DD-RSH-CAM's, and three p-type ones between the two hybrids'.", "The N vacancy (3+), the N vacancy (2+), N on Cs (4+), N on H (4+), N on H (3+), N on Sn (3+), Cs on N (4+), Cs on N (3+), Sn on N (7+) and Sn on N (6+) are left out, since each doesn't hold that charge here, and takes electrons from the valence band or from distant atoms. N on Cs (4−) and N on Cs (3−) are left out, since each doesn't hold that charge here, and gives electrons to the conduction band or to distant atoms. N on Cs (3+), Sn on Cs (2+) and interstitial N (2−) are left out, since each gave no energy, so a limit may in truth lie deeper in the gap. Whether a defect holds a charge was tested only in PBEsol or r²SCAN, so a state that is left out might be held with the Fermi level between r²SCAN's band edge and HSE06's. One of the runs for each of N on Cs (2+), N on H (2+), N on Sn (3+), N on Cs (4−) and N on H (4−) gave no usable energy, so a cheaper form may have been missed."]}, "run_times": {"this_property": ["Our DFT code, r²SCAN single point (21 atoms, 4×4×4 k-mesh): 10 s on 4 vCPUs (AMD EPYC).", "Our DFT code, r²SCAN single point (21 atoms, 180 k-points): 7 s on 16 vCPUs (AMD EPYC).", "Our DFT code, r²SCAN single point with band energies (21 atoms, 4×4×4 k-mesh, bands at 62 k-points): 8 s on 16 vCPUs (AMD EPYC).", "Our DFT code, r²SCAN single point with band energies (21 atoms, 4×4×4 k-mesh, bands at 3 k-points): 8 s on 4 vCPUs (AMD EPYC).", "Our DFT code, HSE06 single point (21 atoms, 36 k-points): 24 s on 16 vCPUs (AMD EPYC).", "Our DFT code, r²SCAN single point with band energies (21 atoms, 96 k-points, bands at 4 k-points): 12 s on 4 vCPUs (Intel Xeon).", "Our DFT code, r²SCAN DFPT Γ-point phonons, permittivity and Born charges with their ground state (21 atoms, 4×4×4 k-mesh, further k-points of its own for the field's response): 22 s on 16 vCPUs (AMD EPYC).", "pydefect, finite-size charge corrections, 115 runs: 2 to 3 s each on 4 vCPUs, summing to 4.7 min.", "Our DFT code, r²SCAN DFPT permittivity and Born charges with their ground state (21 atoms, 4×4×4 k-mesh, further k-points of its own for the field's response): 15 s on 16 vCPUs (AMD EPYC).", "Our DFT code, RPA@r²SCAN dielectric matrix at one q-point with its ground state (21 atoms, 3 k-points, 947 empty bands, 150 eV screening cutoff): 15 s on 16 vCPUs (Intel Xeon).", "Our DFT code, DD-RSH-CAM single point (21 atoms, 36 k-points): 29 s on 16 vCPUs (Intel Xeon).", "Its runs, timed or not, include those on the perfect crystal, and any on an element, but not those behind its hull of competing phases."]}}